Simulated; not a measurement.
{"formula": "NdFe3(BO3)4", "space_group": "R32", "property": "refractive index and optical absorption", "method": {"name": "r²SCAN+U by independent particles, moved to HSE06's gap, without excitons, local fields, phonons or spin–orbit coupling", "program": "our DFT code", "known_error": "We have no test on magnets or with 4f electrons held in the core, and in our tests on 54 other crystals with direct gaps over 1.2 eV, it missed the refractive index measured below the gap by 3% on average."}, "notes": ["In a magnet one shift for all transitions is crude, and those within an ion's own shell, which colour many such crystals, are missing. The 4f electrons of Nd are held in the core, so every transition from or to them is missing, and the real crystal can absorb light below these onsets.", "The onsets share the error of HSE06's gap. In our tests on 44 magnetic insulators of 3d metals, HSE06 missed the measured gap, mostly an edge of absorption, by 0.7 eV on average, and was usually too wide.", "The remaining notes are on the crystal's structure and ground state.", "Nd is calculated as trivalent, with its 4f electrons held in the core, so their moment and levels are left out. Its PAW file is pslibrary's, regenerated with an added f projector that was set by agreement with VASP.", "In our tests on oxides, the gap in r²SCAN with a U missed measured ones by 0.5 eV on average, and was about as often too wide as too narrow.", "r²SCAN+U can choose the wrong magnetic order, or give one to a crystal that really has none."], "values": {"refractive_index_at_long_wavelengths": 1.93, "electronic_permittivity": 3.71, "refractive_index_at_589_nm": 1.98, "refractive_index_at_589_nm_by_polarisation": {"across c": 2.01, "along c": 1.92}, "birefringence_at_long_wavelengths": 0.081, "birefringence_at_589_nm": 0.09, "abbe_number": 22, "onset_of_direct_absorption_at_1_per_μm_eV": 3.84, "onset_above_band_gap_eV": 0.11, "onset_of_direct_absorption_at_10_per_μm_eV": 4.19, "direct_absorption_at_589_nm_per_μm": 0, "efficiency_of_an_ideal_solar_cell_0.5_μm_thick_by_direct_absorption_percent": 0.2}, "structure": {"cell": {"a": 9.614, "c": 7.643}, "sites": [["Nd", "3a", 0, 0, 0], ["Fe", "9d", 0.5497, 0, 0], ["B", "3b", 0, 0, 0.5], ["B", "9e", 0.4472, 0, 0.5], ["O", "9e", 0.5906, 0, 0.5], ["O", "9e", 0.8564, 0, 0.5], ["O", "18f", 0.0249, 0.214, 0.1854]], "relaxed_in": "r²SCAN+U (U = 2.5 eV on Fe)", "starting_structure": "a measured one from the Crystallography Open Database"}, "ground_state": {"method": "r²SCAN+U", "program": "our DFT code", "energy_above_hull_meV_per_atom": 15, "magnetic_order_without_4f_moments": "antiferromagnetic"}, "notes_on_the_results": {"notes": ["Every transition is moved up by 1.08 eV, which makes the least direct gap 3.74 eV, as in HSE06. That is also its band gap, to within 0.02 eV.", "The transition across r²SCAN+U's least direct gap is forbidden or nearly so: its Kane energy 2|p|²/m is under 0.01 eV. No transition at that point up to 3.0 eV higher has a mean Kane energy of 1 eV.", "The polarisations' onsets lie close together: their spread, from where one reaches 1 per μm to where all do, is 0.06 eV.", "Up to 11 eV, the mean ε₂, smoothed, has peaks of 1.9 at 4.4 eV, 3.3 at 5.2 eV, 2.8 at 6.0 eV and 3.7 at 10.7 eV."]}, "run_times": {"this_property": ["Our DFT code, HSE06 single point with band energies (40 atoms, 3×3×3 k-mesh, bands at 3 k-points, spin-polarised): 9.3 min on 16 vCPUs (AMD EPYC).", "Our DFT code, r²SCAN+U single point with independent-particle optics, 2 runs (40 atoms, 108 k-points, spin-polarised): 54 s (1 k-point for the optics, 97 empty bands) and 36 min (138 empty bands) on 16 vCPUs (AMD EPYC).", "Together these used 12 vCPU-hours."]}}